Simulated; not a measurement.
{"formula": "Pd3In", "space_group": "I4/mmm", "property": "shifts of the vibrations at Γ with pressure", "method": {"name": "harmonic modes at Γ, from force constants by perturbation theory in r²SCAN, in cells with 2% less and more volume, with the shape and atoms relaxed", "program": "The DFT code, with our own scripts for the modes and their slopes", "known_error": "In our only test on a metal, Sb, the slope was nearly twice the measured one, while in 14 insulators without moments, half of 62 measured slopes, all under 10 cm⁻¹ per GPa, were met within 0.4."}, "notes": ["A Grüneisen parameter is −d ln ν/d ln V, and a slope is that times the frequency over the bulk modulus, both at zero pressure and 0 K.", "In our tests, two codes' Grüneisen parameters differed by up to 0.15 for lines above 170 cm⁻¹, and mostly by up to 0.4 for those from 90 to 150, and none under 90 was compared. For a line near 90 cm⁻¹ that pressure softens fast, they were −5.9 and −4.4.", "The k-points can move a metal's low modes far: in our tests a denser mesh raised one by half in one metal, and made a large imaginary one real in another."], "caution": "Some of these results are doubtful; see the notes after them.", "structure": {"cell": {"a": 4.08, "c": 15.349}, "sites": [["Pd", "4c", 0, 0.5, 0], ["Pd", "4d", 0, 0.5, 0.25], ["Pd", "4e", 0, 0, 0.1261], ["In", "4e", 0, 0, 0.375]], "relaxed_in": "r²SCAN", "starting_structure": "a calculated one from the Materials Project"}, "values": {"highest_mode_slope_cm-1_per_GPa": 3.2, "highest_mode_gruneisen_parameter": 2.58, "least_gruneisen_parameter_of_modes_from_50_cm-1": 2.2, "modes": [{"frequency_cm-1": 102, "symmetry": "Eg", "allowed_in": "Raman", "gruneisen_parameter": 2.2, "slope_cm-1_per_GPa": 1.4, "kinetic_energy_and_motion": "In 65%, Pd 35%"}, {"frequency_cm-1": 122, "symmetry": "Eg", "allowed_in": "Raman", "gruneisen_parameter": 3.0, "slope_cm-1_per_GPa": 2.2, "kinetic_energy_and_motion": "Pd 82%, In 18%"}, {"frequency_cm-1": 133, "symmetry": "B1g", "allowed_in": "Raman", "gruneisen_parameter": 2.6, "slope_cm-1_per_GPa": 2.1, "kinetic_energy_and_motion": "Pd 100%"}, {"frequency_cm-1": 138, "symmetry": "A1g", "allowed_in": "Raman", "gruneisen_parameter": 2.2, "slope_cm-1_per_GPa": 1.9, "kinetic_energy_and_motion": "Pd 61%, In 39%"}, {"frequency_cm-1": 140, "symmetry": "Eu", "allowed_in": "infrared", "gruneisen_parameter": 2.5, "slope_cm-1_per_GPa": 2.1, "kinetic_energy_and_motion": "Pd 88%"}, {"frequency_cm-1": 145, "symmetry": "A2u", "allowed_in": "infrared", "gruneisen_parameter": 2.5, "slope_cm-1_per_GPa": 2.3, "kinetic_energy_and_motion": "Pd 99%"}, {"frequency_cm-1": 159, "symmetry": "A1g", "allowed_in": "Raman", "gruneisen_parameter": 2.2, "slope_cm-1_per_GPa": 2.2, "kinetic_energy_and_motion": "In 61%, Pd 39%"}, {"frequency_cm-1": 183, "symmetry": "Eu", "allowed_in": "infrared", "gruneisen_parameter": 2.75, "slope_cm-1_per_GPa": 3.1, "kinetic_energy_and_motion": "Pd 85%, In 15%"}, {"frequency_cm-1": 186, "symmetry": "Eg", "allowed_in": "Raman", "gruneisen_parameter": 2.67, "slope_cm-1_per_GPa": 3.1, "kinetic_energy_and_motion": "Pd 82%, In 18%"}, {"frequency_cm-1": 200, "symmetry": "A2u", "allowed_in": "infrared", "gruneisen_parameter": 2.58, "slope_cm-1_per_GPa": 3.2, "kinetic_energy_and_motion": "Pd 83%, In 17%"}], "other_modes_as_cm-1_and_gruneisen_parameter": [[100, 2.5], [123, 2.8], [130, 2.7], [134, 2.4]], "bulk_modulus_GPa": 161, "percent_change_of_axes_for_1_percent_of_volume": {"a": 0.36, "c": 0.29}}, "ground_state": {"method": "r²SCAN", "program": "dft", "energy_above_hull_meV_per_atom": 0, "magnetic_order": "none"}, "notes_on_the_results": {"notes": ["If it's really a metal, free electrons largely hide the infrared lines.", "A separate calculation of its harmonic spectrum, by frozen waves, found no imaginary mode at its own wavevectors."]}, "run_times": {"this_property": ["r²SCAN relaxation in a fixed cell, 5 runs (8 atoms, 800 k-points): from 8 s (1 step) to 21 s (3 steps) on 16 vCPUs, summing to 80 s.", "r²SCAN DFPT Γ-point phonons with their ground state, 3 runs (8 atoms, 800 k-points): 15 to 17 min each on 16 vCPUs (AMD EPYC), summing to 49 min.", "Together these used 13 vCPU-hours."]}}